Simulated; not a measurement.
{"molecule": "MoCp(allyl)", "what": "How (allyl)(cyclopentadienyl)molybdenum ionises, takes up an electron and breaks into ions, in the gas", "formula": "C8H10Mo", "ligands": {"Cp": "cyclopentadienyl", "allyl": "allyl"}, "about": "Each species is calculated as one molecule in vacuum, in its lowest form found. Molecules are chosen to fill series, and some have never been made.", "series": ["The ions of MCp(allyl), in the gas", "The ions of MoCpX, in the gas", "The ions of MoCp₂₋ₙ(allyl)ₙ, in the gas", "The ions of MoCp(allyl)(CO)ₙ, in the gas", "Ions by the loss of Cp from MCp(allyl), in the gas", "Ions by the loss of Cp from MoCpX, in the gas", "Ions by the loss of Cp from MoCp(allyl)(CO)ₙ, in the gas", "Ions by the loss of allyl from MCp(allyl), in the gas", "Ions by the loss of X from MoCpX, in the gas", "Ions by the loss of allyl from MoCp(allyl)(CO)ₙ, in the gas"], "method": {"program": "PySCF 2.15.1, with density fitting. Our own code converges most of its orbitals, by direct minimisation, moves the atoms, and does some of its sums in a faster order.", "structures": "Relaxed in ωB97X-D3(BJ) and def2-TZVP (def2-SVP on C and H past 12 atoms), with core potentials beyond Kr, and with diffuse s and p functions for an anion. Differences of its forces gave the harmonic vibrations. Hirshfeld's charges and spins rest on spherical, spin-restricted Hartree–Fock atoms in their ground configurations, with fractional fillings.", "search": "A neutral's shapes, conformers and spins were searched with the learned potential OrbMol-v2, and then with DFT. Each ion was relaxed in its likely spins, first in def2-SVP, from the neutral's structure, from forms that the potential proposed and, with up to 8 atoms, from stretched and bent ones. It's the lowest form that any start reached, even if its bonds changed. Other isomers weren't searched for, and may lie lower.", "energies": "Differences of single points on those structures, with all electrons and scalar relativity (X2C), in x2c-TZVPPall with diffuse s, p and d functions (on H, x2c-TZVPall with a diffuse s). Each electronic state is the lowest found in ωB97X-D3(BJ), and the other methods start from it. Open shells are unrestricted, and so is a singlet where that was found to lower it. The main method is ωB97M-V, whose VV10 term is added after convergence, and B2GP-PLYP is a double hybrid. Each species has the spin that is lowest in ωB97M-V, unless all three other functionals put another lower. PBE0, and r²SCAN more so, tend to spread a hole or an extra electron too widely, which makes such ions too stable. An anion counts only if it holds its electron, in ωB97M-V and at its own structure, since the energy of one that doesn't depends on the basis.", "shared_terms": "Every method's value includes the same spin–orbit shift, from two-component X2C with Boettger's screening, in a split-valence basis, with 30% exact and 70% non-collinear Slater exchange, whose spin part is scaled where a transition metal's spin would otherwise change. In tests that scaling itself lowered a state by up to 0.14 eV (2% of an ionisation energy), and which states had it isn't recorded. The shift can also miss much of a degenerate level's lowering, which matters most in small radicals of heavy metals. Adiabatic values and thresholds are for 0 K, with the same unscaled zero-point energies. Vertical ones have none. An affinity is positive where the anion lies below the neutral.", "neutrals_whose_search_was_refined_in_PBE0-D3(BJ)_in_dft": ["Cp", "allyl"]}, "checks_against_measurements": ["On 24 measured vertical ionisation energies of transition metals' compounds (d⁰ and d¹⁰ halides and oxides, metallocenes and two carbonyls), ωB97M-V is off by a mean of 0.22 eV (2.3%), which passes the limit of 5% that was set beforehand, as do its trends. It had no case like this one, so this counts as unchecked.", "On 23 measured adiabatic ionisation energies of transition metals' compounds (small oxides, carbonyls, Cp compounds and three monofluorides), ωB97M-V is off by a mean of 0.22 eV (2.9%), which passes the limit of 5% that was set beforehand, as do its trends. It had no case like this one, so this counts as unchecked.", "On 36 measured adiabatic electron affinities of transition metals' compounds (mostly oxides and carbonyls, with only two halides), ωB97M-V is off by a mean of 0.20 eV (9.8%), which passes the limit of 12% that was set beforehand, as do its trends. It had no case like this one, so this counts as unchecked.", "On 14 measured vertical detachment energies (two thirds of them of metal halides' closed-shell anions), ωB97M-V is off by a mean of 0.13 eV (2.7%), but that is too few to judge. It gave no value for 1 more. Its mean signed error is -2.0%, and its largest is 0.22 eV. Its differences between related molecules are 17% off, and 5 of the 5 that are clearly not zero have the right sign. The other methods' mean errors are PBE0-D3(BJ) 11.1% on 14, r²SCAN-D4 15.0% on 14, B2GP-PLYP-D3(BJ) 5.4% on 14, CCSD(T) 1.2% on 14.", "On 16 measured thresholds of dissociative ionisation (of halomethanes, three hydrides and three carbonyls), ωB97M-V is off by a mean of 0.25 eV (2.1%), which passes the limit of 3% that was set beforehand, as do its trends. It had no case like this one, so this counts as unchecked.", "Vertical affinities and the other thresholds have no check of their own."], "check_of_the_search": "120 of these molecules, of up to 25 atoms, were drawn at random and calculated again from other starts, with twice the search. Of 63 main-group ones, 59 kept their ionisation energies and adiabatic affinity within 0.05 eV (about 0.5% of an ionisation energy), and in 1 a value changed by over 0.2 eV or only one search found the ion. Of 57 with a transition metal, 54 kept their ionisation energies and adiabatic affinity within 0.05 eV (about 0.5% of an ionisation energy), and in none a value changed by over 0.2 eV or only one search found the ion.", "check_in_a_second_code": "Psi4 1.11 repeated ωB97M-V's single points for 56 small molecules drawn at random, from its own first guess and with no search for the electronic state. Of 99 adiabatic ionisation energies and affinities, 88 agree within 0.02 eV (about 0.2% of an ionisation energy, or 1% of an affinity), and 9 differ by over 0.1 eV. In 8 of those Psi4's total energies are the higher, as they would be if it stopped in a higher state. The median difference is 0.3 meV. ", "doubts": ["Some of these results are doubtful; see the notes after them."], "ionisation": {"vertical_ionisation_energy": {"eV": {"ωB97M-V": 6.55, "PBE0-D3(BJ)": 6.51, "r²SCAN-D4": 6.44, "B2GP-PLYP-D3(BJ)": 6.43}, "agreement": "They agree on its sign, and span 0.12 eV (2% of ωB97M-V's).", "no_value": {"CCSD(T)": "Its run crashed, or ran out of time or memory."}, "of_which_eV": {"spin–orbit": -0.01}}, "adiabatic_ionisation_energy": {"eV": {"ωB97M-V": 6.04, "PBE0-D3(BJ)": 5.94, "r²SCAN-D4": 5.91, "B2GP-PLYP-D3(BJ)": 6.06}, "agreement": "They agree on its sign, and span 0.15 eV (2% of ωB97M-V's).", "no_value": {"CCSD(T)": "Its run crashed, or ran out of time or memory."}, "of_which_eV": {"zero-point": 0.01, "spin–orbit": 0.0}}, "the_ion's_relaxation_from_the_neutral's_structure_in_ωB97M-V_eV": -0.53, "the_orbital_that_is_emptied_in_ωB97M-V": {"percent_on": {"Mo 4d": 70, "C 2p": 27}, "rms_radius_Å": 1.6, "without_that_electron_it_is_a": "doublet"}}, "attachment": {"vertical_electron_affinity": {"eV": {"ωB97M-V": 0.43, "PBE0-D3(BJ)": 0.44, "r²SCAN-D4": 0.56, "B2GP-PLYP-D3(BJ)": 0.57}, "agreement": "They agree on its sign, and span 0.14 eV (33% of ωB97M-V's).", "no_value": {"CCSD(T)": "Its run crashed, or ran out of time or memory."}, "of_which_eV": {"spin–orbit": 0.01}}, "adiabatic_electron_affinity": {"eV": {"ωB97M-V": 0.68, "PBE0-D3(BJ)": 0.73, "r²SCAN-D4": 0.84, "B2GP-PLYP-D3(BJ)": 0.95}, "agreement": "They agree on its sign, and span 0.27 eV (40% of ωB97M-V's).", "no_value": {"CCSD(T)": "Its run crashed, or ran out of time or memory."}, "of_which_eV": {"zero-point": 0.1, "spin–orbit": 0.0}}, "anion's_vertical_detachment_energy": {"eV": {"ωB97M-V": 0.8, "PBE0-D3(BJ)": 0.85, "r²SCAN-D4": 0.85, "B2GP-PLYP-D3(BJ)": 0.98}, "agreement": "They agree on its sign, and span 0.18 eV (22% of ωB97M-V's).", "no_value": {"CCSD(T)": "Its run crashed, or ran out of time or memory."}, "of_which_eV": {"spin–orbit": -0.02}}, "the_ion's_relaxation_from_the_neutral's_structure_in_ωB97M-V_eV": -0.15, "the_extra_electron's_orbital_in_the_relaxed_anion_in_ωB97M-V": {"percent_on": {"Mo 4d": 78, "C 2p": 18}, "rms_radius_Å": 1.6, "note": "One of the two states is a broken-symmetry singlet, which can make this orbital too local.", "without_that_electron_it_is_a": "singlet"}}, "breaking": {"a_threshold_is": "The least energy that an electron has to bring, for two parts at rest in their lowest forms. An ion can appear later than that, since no barrier or rate of breaking is calculated, and attachment happens only at the molecule's resonances, which aren't calculated either. A negative threshold means that the step gives out energy. To break a bond into neutrals or an ion pair, an electron usually has to excite the molecule first, which can take several eV more than the energy given. Only the breaks that are listed were calculated, and another, such as one within a ligand or the loss of H2 or HX, may need less.", "breaks": [{"parts": [{"species": "Mo(allyl)", "name": "(allyl)molybdenum", "spins": {"Mo(allyl)": "quartet", "Mo(allyl)⁺": "quintet", "Mo(allyl)⁻": "quintet"}, "in_ωB97M-V_eV": {"adiabatic ionisation energy": 5.93, "adiabatic electron affinity": 0.56}}, {"species": "Cp", "name": "cyclopentadienyl radical", "spins": {"Cp": "doublet", "Cp⁺": "triplet", "Cp⁻": "singlet"}, "in_ωB97M-V_eV": {"adiabatic ionisation energy": 8.32, "adiabatic electron affinity": 1.78}}], "thresholds": [{"bond dissociation energy at 0 K": "MoCp(allyl) → Mo(allyl) + Cp", "eV": {"ωB97M-V": 4.36, "PBE0-D3(BJ)": 4.1, "r²SCAN-D4": 3.94, "B2GP-PLYP-D3(BJ)": 4.39}, "agreement": "They agree on its sign, and span 0.45 eV (10% of ωB97M-V's).", "no_value": {"CCSD(T)": "Its run crashed, or ran out of time or memory."}, "of_which_eV": {"zero-point": -0.2, "spin–orbit": 0.01}}, {"dissociative ionisation": "e⁻ + MoCp(allyl) → Mo(allyl)⁺ + Cp + 2 e⁻", "eV": {"ωB97M-V": 10.29, "PBE0-D3(BJ)": 10.12, "r²SCAN-D4": 10.03, "B2GP-PLYP-D3(BJ)": 10.47}, "agreement": "They agree on its sign, and span 0.44 eV (4% of ωB97M-V's).", "no_value": {"CCSD(T)": "Its run crashed, or ran out of time or memory."}, "of_which_eV": {"zero-point": -0.16, "spin–orbit": 0.01}, "dissociation_energy_of_MoCp(allyl)⁺_into_these_in_ωB97M-V_eV": 4.25}, {"dissociative ionisation": "e⁻ + MoCp(allyl) → Mo(allyl) + Cp⁺ + 2 e⁻", "eV": {"ωB97M-V": 12.68, "PBE0-D3(BJ)": 12.34, "r²SCAN-D4": 12.14, "B2GP-PLYP-D3(BJ)": 12.58}, "agreement": "They agree on its sign, and span 0.54 eV (4% of ωB97M-V's).", "no_value": {"CCSD(T)": "Its run crashed, or ran out of time or memory."}, "of_which_eV": {"zero-point": -0.12, "spin–orbit": 0.01}, "dissociation_energy_of_MoCp(allyl)⁺_into_these_in_ωB97M-V_eV": 6.64}, {"dissociative attachment": "e⁻ + MoCp(allyl) → Mo(allyl)⁻ + Cp", "eV": {"ωB97M-V": 3.8, "PBE0-D3(BJ)": 3.44, "r²SCAN-D4": 3.28, "B2GP-PLYP-D3(BJ)": 3.83}, "agreement": "They agree on its sign, and span 0.55 eV (14% of ωB97M-V's).", "no_value": {"CCSD(T)": "Its run crashed, or ran out of time or memory."}, "of_which_eV": {"zero-point": -0.25, "spin–orbit": 0.0}, "dissociation_energy_of_MoCp(allyl)⁻_into_these_in_ωB97M-V_eV": 4.47}, {"dissociative attachment": "e⁻ + MoCp(allyl) → Mo(allyl) + Cp⁻", "eV": {"ωB97M-V": 2.58, "PBE0-D3(BJ)": 2.37, "r²SCAN-D4": 2.25, "B2GP-PLYP-D3(BJ)": 2.55}, "agreement": "They agree on its sign, and span 0.33 eV (13% of ωB97M-V's).", "no_value": {"CCSD(T)": "Its run crashed, or ran out of time or memory."}, "of_which_eV": {"zero-point": -0.2, "spin–orbit": 0.01}, "dissociation_energy_of_MoCp(allyl)⁻_into_these_in_ωB97M-V_eV": 3.25}, {"ion pair": "e⁻ + MoCp(allyl) → Mo(allyl)⁺ + Cp⁻ + e⁻", "eV": {"ωB97M-V": 8.51, "PBE0-D3(BJ)": 8.39, "r²SCAN-D4": 8.34, "B2GP-PLYP-D3(BJ)": 8.63}, "agreement": "They agree on its sign, and span 0.29 eV (3% of ωB97M-V's).", "no_value": {"CCSD(T)": "Its run crashed, or ran out of time or memory."}, "of_which_eV": {"zero-point": -0.16, "spin–orbit": 0.01}}]}, {"parts": [{"species": "MoCp", "name": "(cyclopentadienyl)molybdenum", "spins": {"MoCp": "sextet", "MoCp⁺": "triplet", "MoCp⁻": "septet"}, "in_ωB97M-V_eV": {"adiabatic ionisation energy": 5.75, "adiabatic electron affinity": 0.94}}, {"species": "allyl", "name": "allyl radical", "spins": {"allyl": "doublet", "allyl⁺": "singlet", "allyl⁻": "singlet"}, "in_ωB97M-V_eV": {"adiabatic ionisation energy": 8.01, "adiabatic electron affinity": 0.49}}], "thresholds": [{"bond dissociation energy at 0 K": "MoCp(allyl) → MoCp + allyl", "eV": {"ωB97M-V": 3.76, "PBE0-D3(BJ)": 3.61, "r²SCAN-D4": 3.43, "B2GP-PLYP-D3(BJ)": 3.92}, "agreement": "They agree on its sign, and span 0.49 eV (13% of ωB97M-V's).", "no_value": {"CCSD(T)": "Its run crashed, or ran out of time or memory."}, "of_which_eV": {"zero-point": -0.16, "spin–orbit": -0.01}}, {"dissociative ionisation": "e⁻ + MoCp(allyl) → MoCp⁺ + allyl + 2 e⁻", "eV": {"ωB97M-V": 9.5, "PBE0-D3(BJ)": 9.4, "r²SCAN-D4": 9.36, "B2GP-PLYP-D3(BJ)": 9.55}, "agreement": "They agree on its sign, and span 0.19 eV (2% of ωB97M-V's).", "no_value": {"CCSD(T)": "Its run crashed, or ran out of time or memory."}, "of_which_eV": {"zero-point": -0.12, "spin–orbit": -0.01}, "dissociation_energy_of_MoCp(allyl)⁺_into_these_in_ωB97M-V_eV": 3.46}, {"dissociative ionisation": "e⁻ + MoCp(allyl) → MoCp + allyl⁺ + 2 e⁻", "eV": {"ωB97M-V": 11.77, "PBE0-D3(BJ)": 11.8, "r²SCAN-D4": 11.73, "B2GP-PLYP-D3(BJ)": 11.89}, "agreement": "They agree on its sign, and span 0.16 eV (1% of ωB97M-V's).", "no_value": {"CCSD(T)": "Its run crashed, or ran out of time or memory."}, "of_which_eV": {"zero-point": -0.09, "spin–orbit": -0.01}, "dissociation_energy_of_MoCp(allyl)⁺_into_these_in_ωB97M-V_eV": 5.73}, {"dissociative attachment": "e⁻ + MoCp(allyl) → MoCp⁻ + allyl", "eV": {"ωB97M-V": 2.81, "PBE0-D3(BJ)": 2.64, "r²SCAN-D4": 2.37, "B2GP-PLYP-D3(BJ)": 2.97}, "agreement": "They agree on its sign, and span 0.60 eV (21% of ωB97M-V's).", "no_value": {"CCSD(T)": "Its run crashed, or ran out of time or memory."}, "of_which_eV": {"zero-point": -0.17, "spin–orbit": 0.01}, "dissociation_energy_of_MoCp(allyl)⁻_into_these_in_ωB97M-V_eV": 3.49}, {"dissociative attachment": "e⁻ + MoCp(allyl) → MoCp + allyl⁻", "eV": {"ωB97M-V": 3.27, "PBE0-D3(BJ)": 3.21, "r²SCAN-D4": 3.09, "B2GP-PLYP-D3(BJ)": 3.45}, "agreement": "They agree on its sign, and span 0.36 eV (11% of ωB97M-V's).", "no_value": {"CCSD(T)": "Its run crashed, or ran out of time or memory."}, "of_which_eV": {"zero-point": -0.23, "spin–orbit": -0.01}, "dissociation_energy_of_MoCp(allyl)⁻_into_these_in_ωB97M-V_eV": 3.95}, {"ion pair": "e⁻ + MoCp(allyl) → MoCp⁺ + allyl⁻ + e⁻", "eV": {"ωB97M-V": 9.02, "PBE0-D3(BJ)": 9.0, "r²SCAN-D4": 9.02, "B2GP-PLYP-D3(BJ)": 9.08}, "agreement": "They agree on its sign, and span 0.08 eV (1% of ωB97M-V's).", "no_value": {"CCSD(T)": "Its run crashed, or ran out of time or memory."}, "of_which_eV": {"zero-point": -0.2, "spin–orbit": -0.01}}]}], "notes": ["In ωB97M-V the lowest dissociative ionisation here is e⁻ + MoCp(allyl) → MoCp⁺ + allyl + 2 e⁻, at 9.50 eV. It's the lowest in the other methods too.", "In ωB97M-V the lowest dissociative attachment here is e⁻ + MoCp(allyl) → Mo(allyl) + Cp⁻, at 2.58 eV. It's the lowest in the other methods too."]}, "structures": [{"species": "MoCp(allyl)", "spin": "triplet", "⟨S²⟩_in_ωB97M-V": 2.02, "spins_relaxed": ["singlet", "triplet", "quintet"], "electronic_energies_of_other_low_spins_over_this_one_eV": {"singlet": {"ωB97M-V": 0.05, "PBE0-D3(BJ)": 0.06, "r²SCAN-D4": 0.02, "B2GP-PLYP-D3(BJ)": -0.1}}, "starts_relaxed": {"by the learned potential": 102, "by DFT": 4}, "in_ωB97X-D3(BJ)": {"parts": [{"part": "Mo", "count": 1, "Hirshfeld_charge_e": 0.43, "Hirshfeld_spin": 1.75}, {"part": "Cp", "count": 1, "distances_Å": {"Mo–C": [2.287, 2.289, 2.351, 2.352, 2.352]}, "Hirshfeld_charge_e": -0.09, "Hirshfeld_spin": 0.2}, {"part": "allyl", "count": 1, "distances_Å": {"Mo–C": [2.095, 2.203, 2.204]}, "Hirshfeld_charge_e": -0.34, "Hirshfeld_spin": 0.05}], "angles_degrees": {"Cp–Mo–allyl": [148]}, "zero_point_energy_eV": 4.215, "atoms_Å": "Mo 0.000 0.000 0.000; C 0.452 1.281 -1.840; C -0.897 1.544 -1.433; C -0.857 2.184 -0.165; C 0.510 2.285 0.223; C 1.321 1.762 -0.822; H 0.758 0.820 -2.778; H -1.793 1.318 -2.009; H -1.717 2.523 0.412; H 0.875 2.719 1.155; H 2.410 1.722 -0.834; C 0.768 -1.924 -0.752; C -0.324 -2.062 0.175; C -1.615 -1.495 -0.110; H 0.587 -2.042 -1.828; H 1.746 -2.299 -0.430; H -0.107 -2.397 1.203; H -2.373 -1.559 0.679; H -2.031 -1.571 -1.123"}}, {"species": "MoCp(allyl)⁺", "spin": "quartet", "⟨S²⟩_in_ωB97M-V": 3.77, "spins_relaxed": ["doublet", "quartet"], "electronic_energies_of_other_low_spins_over_this_one_eV": {"doublet": {"ωB97M-V": 0.04, "PBE0-D3(BJ)": 0.04, "r²SCAN-D4": 0.02, "B2GP-PLYP-D3(BJ)": -0.11}}, "starts_relaxed": {"by the learned potential": 48, "by DFT": 5}, "in_ωB97X-D3(BJ)": {"parts": [{"part": "Mo", "count": 1, "Hirshfeld_charge_e": 0.65, "Hirshfeld_spin": 2.62}, {"part": "Cp", "count": 1, "distances_Å": {"Mo–C": [2.258, 2.313, 2.324, 2.334, 2.336]}, "Hirshfeld_charge_e": 0.24, "Hirshfeld_spin": 0.2}, {"part": "allyl", "count": 1, "distances_Å": {"Mo–C": [2.241, 2.242, 2.334]}, "Hirshfeld_charge_e": 0.11, "Hirshfeld_spin": 0.18}], "angles_degrees": {"Cp–Mo–allyl": [153]}, "zero_point_energy_eV": 4.222, "atoms_Å": "Mo 0.000 0.000 0.000; C 0.033 1.879 1.253; C 0.305 0.793 2.151; C 1.529 0.208 1.754; C 2.037 0.949 0.633; C 1.133 1.999 0.346; H -0.838 2.535 1.291; H -0.333 0.470 2.974; H 2.012 -0.651 2.221; H 2.972 0.746 0.108; H 1.236 2.747 -0.441; C -1.094 0.032 -1.957; C -2.076 -0.325 -1.014; C -1.797 -1.336 -0.075; H -0.462 -0.775 -2.376; H -1.226 0.900 -2.607; H -2.893 0.378 -0.808; H -1.202 -2.205 -0.414; H -2.483 -1.542 0.751"}}, {"species": "MoCp(allyl)⁻", "spin": "doublet", "⟨S²⟩_in_ωB97M-V": 0.76, "spins_relaxed": ["doublet", "quartet", "sextet"], "electronic_energies_of_other_low_spins_over_this_one_eV": {"quartet": {"ωB97M-V": 0.13, "PBE0-D3(BJ)": 0.14, "r²SCAN-D4": 0.14, "B2GP-PLYP-D3(BJ)": 0.38}}, "starts_relaxed": {"by the learned potential": 52, "by DFT": 5}, "in_ωB97X-D3(BJ)": {"parts": [{"part": "Mo", "count": 1, "Hirshfeld_charge_e": 0.28, "Hirshfeld_spin": 0.83}, {"part": "Cp", "count": 1, "distances_Å": {"Mo–C": [2.148, 2.236, 2.237, 2.349, 2.349]}, "Hirshfeld_charge_e": -0.6, "Hirshfeld_spin": 0.15}, {"part": "allyl", "count": 1, "distances_Å": {"Mo–C": [2.083, 2.212, 2.212]}, "Hirshfeld_charge_e": -0.68, "Hirshfeld_spin": 0.02}], "angles_degrees": {"Cp–Mo–allyl": [149]}, "zero_point_energy_eV": 4.115, "atoms_Å": "Mo 0.000 0.000 0.000; C -0.252 -0.298 2.202; C 0.836 -1.158 1.864; C 1.896 -0.362 1.339; C 1.482 1.004 1.342; C 0.125 1.065 1.861; H -1.189 -0.610 2.663; H 0.859 -2.243 1.976; H 2.855 -0.744 0.984; H 2.091 1.854 1.034; H -0.427 1.970 2.119; C -2.130 0.165 -0.574; C -1.194 0.513 -1.628; C -0.228 1.592 -1.520; H -2.667 0.957 -0.030; H -2.757 -0.717 -0.773; H -1.052 -0.218 -2.446; H 0.461 1.696 -2.372; H -0.528 2.561 -1.092"}}], "notes_on_the_results": {"doubts": ["The methods disagree on the spin of MoCp(allyl): the singlet is lower in B2GP-PLYP-D3(BJ), by up to 0.10 eV. The relaxed MoCp(allyl) is taken as the triplet in every method.", "The methods disagree on the spin of MoCp(allyl)⁺: the doublet is lower in B2GP-PLYP-D3(BJ), by up to 0.11 eV. The relaxed MoCp(allyl)⁺ is taken as the quartet in every method.", "The quartet of MoCp(allyl)⁻ lies too close to its doublet to be sure of its spin.", "The triplet of Mo(allyl)⁻ lies too close to its quintet to be sure of its spin.", "In the reference determinant of CCSD(T), MoCp(allyl)⁻ at the neutral's structure is a mixture of spins (⟨S²⟩ is 0.99, against 0.75 for a pure doublet), which makes CCSD(T) and B2GP-PLYP-D3(BJ) less sure.", "In the reference determinant of CCSD(T), MoCp(allyl) at the anion's structure is a mixture of spins (⟨S²⟩ is 0.63, against 0.00 for a pure singlet), which makes CCSD(T) less sure."]}, "run_times": ["search over shapes, conformers and spins, with the learned potential OrbMol-v2, 3 runs (9 to 19 atoms): 35 to 115 s each on 4 vCPUs (AMD EPYC, Intel Xeon).", "ωB97X-D3(BJ) relaxations of a neutral species, with its vibrations, and its single points in four functionals and with spin–orbit coupling, and its ions at that structure, its Hartree–Fock orbitals and its dipole in small fields, in PySCF, 2 runs (11 to 19 atoms): 1,750 to 1,781 s each on 8 vCPUs (AMD EPYC).", "CCSD(T) in a quadruple-zeta basis, in PySCF, with no result as it ran out of memory, 3 runs: 3,851 to 10,986 s each on 32 vCPUs (AMD EPYC, Intel Xeon).", "CCSD(T) in a quadruple-zeta basis, in PySCF, with no result as it passed its time limit, 2 runs: 21,604 s each on 60 vCPUs (AMD EPYC, Intel Xeon).", "CCSD(T) in a quadruple-zeta basis, in PySCF, 3 runs (19 atoms): 7,276 to 17,343 s each on 32 vCPUs (AMD EPYC, Intel Xeon).", "CCSD(T) in a quadruple-zeta basis, in PySCF (19 atoms): 20,467 s on 60 vCPUs (AMD EPYC).", "search over the ions' shapes, conformers and spins, with the learned potential OrbMol-v2, 5 runs (8 to 19 atoms): 28 to 212 s each on 4 vCPUs (AMD EPYC, Intel Xeon).", "ωB97X-D3(BJ) relaxations of a cation, with its vibrations, and its single points in four functionals and with spin–orbit coupling, in PySCF, 2 runs (11 to 19 atoms): 1,416 to 1,928 s each on 8 vCPUs (AMD EPYC).", "ωB97X-D3(BJ) relaxations of an anion, with its vibrations, and its single points in four functionals and with spin–orbit coupling, in PySCF, 2 runs (11 to 19 atoms): 1,982 to 2,725 s each on 8 vCPUs (AMD EPYC).", "ωB97X-D3(BJ) relaxations of a neutral species, with its vibrations, and its single points in four functionals and with spin–orbit coupling, and its ions at that structure, its Hartree–Fock orbitals and its dipole in small fields, in PySCF, 3 runs (8 to 10 atoms): 275 to 1,117 s each on 4 vCPUs (AMD EPYC).", "CCSD(T) in a quadruple-zeta basis, in PySCF, 9 runs (9 to 10 atoms): 145 to 880 s each on 8 vCPUs (AMD EPYC, Intel Xeon).", "ωB97X-D3(BJ) relaxations of a cation, with its vibrations, and its single points in four functionals and with spin–orbit coupling, in PySCF, 3 runs (8 to 10 atoms): 130 to 671 s each on 4 vCPUs (AMD EPYC).", "ωB97X-D3(BJ) relaxations of an anion, with its vibrations, and its single points in four functionals and with spin–orbit coupling, in PySCF, 3 runs (8 to 10 atoms): 205 to 1,108 s each on 4 vCPUs (AMD EPYC, Intel Xeon).", "CCSD(T) in a quadruple-zeta basis, in PySCF, 6 runs (11 atoms): 1,171 to 2,274 s each on 16 vCPUs (AMD EPYC, Intel Xeon).", "CCSD(T) in a quadruple-zeta basis, in PySCF, 3 runs (8 atoms): 22 to 119 s each on 4 vCPUs (AMD EPYC).", "a repeat of two charges' ωB97M-V single points, for the orbital between them, in PySCF (19 atoms): 382 s on 8 vCPUs (AMD EPYC)."]}